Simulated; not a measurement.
{"formula": "Ca2Pt2Ga3Sn", "space_group": "Cm", "property": "Mössbauer parameters", "of": {"nucleus": "119Sn"}, "method": {"name": "r²SCAN", "program": "dft", "known_error": "In our tests its isomer shifts missed 27 measured ones by 0.12 mm/s on average, and its splittings were typically a quarter off, and too large for tin(II)."}, "notes": ["The parameters are for atoms at rest. Velocities are for the γ ray of 23.87 keV. The splitting has the sign of eQVzz, for the excited level's tabulated quadrupole moment Q of −132 mb (Stone, IAEA, INDC(NDS)-0833, 2021).", "The isomer shift is against CaSnO₃ or SnO₂, from the density at the nucleus by a straight line that is fitted to the measured shifts of 27 sites. How well it ranks similar crystals hasn't been tested.", "Spin–orbit coupling is left out, which can move the gradients at and beside Pt and Sn. In our tests it moved some heavy elements' by next to nothing, and Bi's in Bi₂Se₃ by over half."], "structure": {"cell": {"a": 10.451, "b": 4.306, "c": 7.087, "beta": 90.29}, "sites": [["Ca", "2a", 0, 0, 0], ["Ca", "2a", 0.145, 0, 0.5268], ["Pt", "2a", 0.2779, 0, 0.0144], ["Pt", "2a", 0.8579, 0, 0.531], ["Ga", "2a", 0.4244, 0, 0.7192], ["Ga", "2a", 0.7131, 0, 0.8275], ["Ga", "2a", 0.7211, 0, 0.2159], ["Sn", "2a", 0.4371, 0, 0.319]], "relaxed_in": "r²SCAN", "starting_structure": "a calculated one from the Open Quantum Materials Database"}, "values": {"sites": {"Sn": {"isomer_shift_mm_per_s": 1.83, "quadrupole_splitting_mm_per_s": -0.79, "Vzz_1e21_V_per_m2": 9.57, "asymmetry": 0.02, "Vzz_axis": "along a"}}}, "ground_state": {"method": "r²SCAN", "program": "dft", "energy_above_hull_meV_per_atom": 8, "magnetic_order": "none"}, "notes_on_the_results": {"notes": ["By Löwdin's projections, Sn's valence shell holds 1.33 s and 2.79 p electrons, of which the p orbital along the axis of Vzz holds 0.86 electrons, and the two across it 0.97 each on average. These counts move charge from anions to cations, so they compare only between sites with like neighbours, and to about 0.03 electron. In our tests an imbalance of under 0.2 electron followed the gradient poorly. In a few test crystals an s electron was worth about +3.6 mm/s of shift, and a p electron −0.4."]}, "run_times": {"this_property": ["r²SCAN single point with electric field gradients, 2 runs (8 atoms): 32 s (1,296 k-points) and 54 s (2,560 k-points) on 16 vCPUs (AMD EPYC).", "r²SCAN single point (8 atoms, 576 k-points): 20 s on 16 vCPUs (AMD EPYC).", "Together these used 28 vCPU-minutes."]}}